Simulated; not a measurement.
{"formula": "SrLa2Se4", "space_group": "I-42d", "property": "second-order optical susceptibility", "method": {"name": "r²SCAN perturbation theory to third order, for the electrons at low frequency with the ions held, on the structure from r²SCAN+rVV10", "program": "The DFT code, with our own scripts for the figures over directions", "known_error": "In our tests on 17 crystals with gaps over 1.5 eV in r²SCAN, a main entry was typically 15% from the one measured with infrared light and at worst 3 times it, in NaNO₂, and small entries were far rougher."}, "notes": ["The response has local fields but no excitons, and keeps r²SCAN's own gap, which is about 2.3 eV on its k-mesh, though a mesh can miss the band edges.", "d is half of χ⁽²⁾, in Voigt's notation with x, y and z along a, b and c. Symmetry, and Kleinman's at low frequency, gives the entries that aren't listed, and all change sign in the inverted crystal.", "A powder's d is Kurtz and Perry's root mean square over orientations, which ignores phase matching. The largest d is a size, without its sign.", "Miller's ratio is the powder's d over the cube of the mean linear susceptibility.", "A direction in square brackets is a lattice vector's.", "The remaining notes are on the crystal's structure and ground state.", "The gap in r²SCAN+rVV10 is typically 20 to 30% too narrow, by our tests."], "caution": "The crystal's structure or ground state is in some doubt; see the notes after the results.", "structure": {"cell": {"a": 9.128, "c": 9.099}, "sites": [["Sr", "4a", 0, 0, 0], ["La", "8d", 0.3712, 0.25, 0.125], ["Se", "16e", 0.0751, 0.1743, 0.3056]], "relaxed_in": "r²SCAN+rVV10", "starting_structure": "a calculated one from the Materials Project"}, "values": {"powder_d_pm_per_V": 6.37, "largest_d_with_pump_and_harmonic_polarised_alike_pm_per_V": 8.71, "light_polarised_for_that_d": "along [111]", "d_pm_per_V": {"d14": 7.54}, "refractive_indices_for_light_polarised": {"across c": 2.73, "along c": 2.717}, "miller_ratio_pm_per_V": 0.024}, "ground_state": {"method": "r²SCAN+rVV10", "program": "dft", "energy_above_hull_meV_per_atom": 0, "magnetic_order": "none"}, "notes_on_the_results": {"notes": ["The remaining notes are on the crystal's structure and ground state.", "Learned potentials relaxed some other structures of this formula and put them higher, and DFT didn't calculate them, so one may still be lower."]}, "run_times": {"this_property": ["r²SCAN DFPT Raman tensors and χ⁽²⁾ with their ground state (14 atoms, 3×3×3 k-mesh, further k-points of its own for the field's response): 7.3 min on 16 vCPUs (AMD EPYC)."]}}